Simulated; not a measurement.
{"formula": "Ca2TiSiO6", "space_group": "Fm-3m", "property": "shifts of the vibrations at Γ with pressure", "method": {"name": "harmonic modes at Γ, from force constants by perturbation theory in r²SCAN, in cells with 2% less and more volume, with the shape and atoms relaxed", "program": "The DFT code, with our own scripts for the modes and their slopes", "known_error": "In our tests on 14 insulators without moments, half of 62 measured slopes, all under 10 cm⁻¹ per GPa, were met within 0.4, and nine in ten within 1.1."}, "notes": ["A Grüneisen parameter is −d ln ν/d ln V, and a slope is that times the frequency over the bulk modulus, both at zero pressure and 0 K.", "A line whose frequency is imaginary or zero is given no shift.", "In our tests, two codes' Grüneisen parameters differed by up to 0.15 for lines above 170 cm⁻¹, and mostly by up to 0.4 for those from 90 to 150, and none under 90 was compared. For a line near 90 cm⁻¹ that pressure softens fast, they were −5.9 and −4.4.", "Polar modes are taken at their transverse frequencies.", "A negative frequency is an imaginary one.", "The remaining notes are on the crystal's structure and ground state.", "The measured crystal that matches it was made under high pressure, and may be only metastable at normal pressure.", "The gap in r²SCAN is typically 20 to 30% too narrow, by our tests."], "caution": "Some of these results are doubtful; see the notes after them.", "structure": {"cell": {"a": 7.413}, "sites": [["Ca", "8c", 0.25, 0.25, 0.25], ["Ti", "4a", 0, 0, 0], ["Si", "4b", 0.5, 0.5, 0.5], ["O", "24e", 0.2605, 0, 0]], "relaxed_in": "r²SCAN", "starting_structure": "a measured one from the Crystallography Open Database"}, "values": {"highest_mode_slope_cm-1_per_GPa": null, "highest_mode_gruneisen_parameter": null, "least_gruneisen_parameter_of_modes_from_50_cm-1": null, "modes": [{"frequency_cm-1": -154, "symmetry": "T1g", "allowed_in": "neither Raman nor infrared", "gruneisen_parameter": null, "slope_cm-1_per_GPa": null, "kinetic_energy_and_motion": "O 100%"}, {"frequency_cm-1": 152, "symmetry": "T1u", "allowed_in": "infrared", "gruneisen_parameter": null, "slope_cm-1_per_GPa": null, "kinetic_energy_and_motion": "Ca 62%, O 36%"}, {"frequency_cm-1": 181, "symmetry": "T2g", "allowed_in": "Raman", "gruneisen_parameter": null, "slope_cm-1_per_GPa": null, "kinetic_energy_and_motion": "Ca 99%"}, {"frequency_cm-1": 307, "symmetry": "T2u", "allowed_in": "neither Raman nor infrared", "gruneisen_parameter": null, "slope_cm-1_per_GPa": null, "kinetic_energy_and_motion": "O 100%"}, {"frequency_cm-1": 322, "symmetry": "T1u", "allowed_in": "infrared", "gruneisen_parameter": null, "slope_cm-1_per_GPa": null, "kinetic_energy_and_motion": "Ti 58%, O 26%"}, {"frequency_cm-1": 518, "symmetry": "T2g", "allowed_in": "Raman", "gruneisen_parameter": null, "slope_cm-1_per_GPa": null, "kinetic_energy_and_motion": "O 99%"}, {"frequency_cm-1": 548, "symmetry": "Eg", "allowed_in": "Raman", "gruneisen_parameter": null, "slope_cm-1_per_GPa": null, "kinetic_energy_and_motion": "O 100%; stretches Si–O"}, {"frequency_cm-1": 557, "symmetry": "T1u", "allowed_in": "infrared", "gruneisen_parameter": null, "slope_cm-1_per_GPa": null, "kinetic_energy_and_motion": "Si 77%, Ti 21%; stretches Si–O"}, {"frequency_cm-1": 701, "symmetry": "T1u", "allowed_in": "infrared", "gruneisen_parameter": null, "slope_cm-1_per_GPa": null, "kinetic_energy_and_motion": "O 98%; stretches Si–O"}, {"frequency_cm-1": 911, "symmetry": "A1g", "allowed_in": "Raman", "gruneisen_parameter": null, "slope_cm-1_per_GPa": null, "kinetic_energy_and_motion": "O 100%; stretches Si–O"}], "bulk_modulus_GPa": 218}, "measured": ["Measured: bulk modulus 188 GPa (ultrasonic interferometry).", "Measured: bulk modulus 185 GPa (in situ X-ray diffraction equation of state)."], "ground_state": {"method": "r²SCAN", "program": "dft", "energy_above_hull_meV_per_atom": 82, "magnetic_order": "none"}, "notes_on_the_results": {"notes": ["An imaginary frequency means that in r²SCAN the crystal would distort along that vibration. Moving the atoms along the vibration at 154i cm⁻¹ would lower the space group to I4/m, R-3 or C2/m, or further, depending on how its components are combined.", "No shift counts as a value, since the structure is unstable as calculated.", "Its harmonic spectrum, by frozen waves, has a mode of 154i cm⁻¹ at Γ, so the crystal may distort at 0 K, and all of this is for the undistorted structure."]}, "run_times": {"this_property": ["r²SCAN relaxation in a fixed cell, 3 runs (10 atoms, 7×7×7 k-mesh): from 6 s (1 step) to 8 s (3 steps) on 4 vCPUs (AMD EPYC), summing to 20 s.", "r²SCAN DFPT Γ-point phonons with their ground state, 3 runs (10 atoms, 5×5×5 k-mesh): 22 to 28 s each on 4 vCPUs (AMD EPYC), summing to 75 s.", "Together these used 6.3 vCPU-minutes."]}}